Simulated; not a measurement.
{"formula": "Li3Cr3TiO8", "space_group": "R-3m", "property": "magnetocrystalline anisotropy and orbital moments", "method": {"name": "r²SCAN with spin–orbit coupling, in the projected form, by second variation, without the spins' canting", "program": "dft", "known_error": "On insulators with first-row d³ or high-spin d⁵ ions in our tests, it missed the measured anisotropy by up to 0.35 meV per magnetic atom. On eight of those in the DFT code, second variation missed by up to 0.13 meV, which was half of that crystal's measured value, and gave the wrong sign for one with a tiny anisotropy. r²SCAN has no unique form for spins that can tilt. On 60 random magnets with small cells, in the DFT code but with older PAW data and coarser k-meshes, the spin–orbit part in its multicollinear form, which we trust less, differed from the projected form's by a median of 21%, and had the other sign for 6."}, "notes": ["These values belong to the calculated collinear order, which may well not be the real one, and another order would have others.", "Spin–orbit coupling is added to the collinear state by second variation. In r²SCAN the spin moments within atomic spheres are Cr ±2.39 μB. This calculation leaves out the U, so its moments and gap differ from the ground state's. Without spin–orbit coupling, and on a rough k-mesh, the gap is about 2.2 eV.", "The anisotropy is for 0 K, and includes the dipolar energy. We haven't tested the orbital moments against measurements.", "The remaining notes are on the crystal's structure and ground state.", "In our tests on oxides, the gap in r²SCAN with a U missed measured ones by 0.5 eV on average, and was about as often too wide as too narrow.", "r²SCAN+U can choose the wrong magnetic order, or give one to a crystal that really has none."], "caution": "The crystal's structure or ground state is in some doubt; see the notes after the results.", "values": {"anisotropy_constant_MJ_per_m3": 0.21, "anisotropy_energy_meV_per_magnetic_atom": 0.063, "easy_axis": "[−0.07 −0.15 1]", "hard_axis": "a", "direction_is_clear_of_the_known_error": false, "orbital_moments_μB": {"spins along [−0.07 −0.15 1]": {"Cr": -0.024}, "spins along [0.50 1 0.02]": {"Cr": -0.021}}}, "structure": {"cell": {"a": 5.832, "c": 14.541}, "sites": [["Li", "9d", 0.5, 0, 0.5], ["Cr", "9e", 0.5, 0, 0], ["Ti", "3a", 0, 0, 0], ["O", "6c", 0, 0, 0.2588], ["O", "18h", 0.1623, 0.8377, 0.0725]], "relaxed_in": "r²SCAN+U (U = 1 eV on Cr and 1.4 eV on Ti)", "starting_structure": "a calculated one from the Materials Project"}, "ground_state": {"method": "r²SCAN+U", "program": "dft", "energy_above_hull_meV_per_atom": 45, "magnetic_order": "antiferromagnetic"}, "notes_on_the_results": {"notes": ["In the calculated order, spins are opposed in 2/3 of the Cr–Cr pairs at 2.92 Å. The real crystal's pattern can be another.", "The easiest direction comes out as [−0.07 −0.15 1]. Spins along [0.50 1 0.02] cost 0.063 meV per magnetic atom more, and along a, the hardest, 0.090. The barrier between the first two is K = 0.213 MJ/m³. In our tests on insulators semilocal functionals have missed by as much as this K, so which direction is easiest is in some doubt. The order has less symmetry than the crystal, and this is for the domain whose spins are reversed by the shortest step along [110] and kept by that along a.", "In meV per magnetic atom, the energy along [0.50 1 0.02] less that along [−0.07 −0.15 1] is made of +0.062 from spin–orbit coupling in second variation and +0.002 from the dipolar fields between the atoms (without a sample's shape). Half the change in each element's spin–orbit energy is Li +0.000, Cr +0.061, Ti −0.002, O +0.002. That splits what two elements cause together equally between them, and would add up to the first part if second order were exact.", "Orbital moments are means over a site's atoms, projected on orthogonalised (Löwdin) atomic orbitals, in second variation, and positive where parallel to the atom's spin.", "The dipolar part is summed over the spin density of the run without spin–orbit coupling. It leaves out each atom's field on itself, taking an atom to be all the points that lie nearest to it. With touching spheres as the atoms, it would be +0.006 meV per magnetic atom, in place of +0.002.", "In its projected form, r²SCAN sees the spin density only along the direction that is being tested, so a tilt of the spins away from that direction has no exchange field. Symmetry lets the spins cant when they lie along some of these directions. The projected form leaves out the energy of that canting, which can exceed the whole anisotropy, and reverse its sign. Second variation in the multicollinear form, which includes canting but can also give an ion a false anisotropy, above all one of spin ½, would make the whole energy along [0.50 1 0.02] less that along [−0.07 −0.15 1] +0.060 meV per magnetic atom, in place of +0.063.", "The finest k-mesh has 256 points, with a smearing of 0.05 eV. The directions are compared by their free energies at that smearing. The PAW data and the cutoff, of 594 eV, are the defaults of the DFT code.", "The remaining notes are on the crystal's structure and ground state.", "In its magnetic order, a distortion shifts atoms by up to 0.02 Å, which is averaged out in the structure that is given."]}, "run_times": {"this_property": ["r²SCAN single point (30 atoms, 32 k-points, spin-polarised): 30 s on 4 vCPUs (Intel Xeon).", "NumPy and SciPy, dipolar sum over the spin density: 22 s on 4 vCPUs (Intel Xeon).", "r²SCAN single point with force-theorem magnetic anisotropy, continued from the converged state, 3 runs (30 atoms, 32 k-points, spin-polarised): from 2.4 min to 11 min (256-point k-mesh for the non-self-consistent bands) on 4 vCPUs (Intel Xeon), summing to 23 min.", "Together these used 96 vCPU-minutes."]}}